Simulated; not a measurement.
{"formula": "Pb2As2O7", "space_group": "C2/m", "property": "spin–orbit splittings at the band edges", "method": {"name": "r²SCAN with spin–orbit coupling", "program": "dft", "known_error": "In our tests on 11 semiconductors with no atom heavier than tellurium, r²SCAN's split-off energies were typically 5% under the measured ones (in Carrier and Wei, arXiv:cond-mat/0403409), while its gaps are usually too narrow, and its spin splittings have had only one test against measurement (Sakano et al., arXiv:1205.3005)."}, "notes": ["The bands, and so the gap, were made self-consistent with spin–orbit coupling, with no atom moved.", "The crystal has an inversion, which with time reversal keeps every level twofold, so no band's spins are split.", "Coordinates of k are in the reciprocal axes of the conventional cell.", "The remaining notes are on the crystal's structure and ground state.", "The gap in r²SCAN is typically 20 to 30% too narrow, by our tests.", "With spin–orbit coupling a gap in r²SCAN is usually too narrow, so it needn't be nearer the real one than the gap without."], "values": {"r²SCAN_gap_without_the_coupling_eV": 2.77, "r²SCAN_gap_with_the_coupling_eV": 2.59, "valence_top_at": "near k = (0.22, 0, 0.31)", "conduction_bottom_at": "near k = (0.24, 1, −0.22)", "valence_spin_splitting_meV": 0, "valence_spin_splitting_coefficient_α_eV_Å": 0, "conduction_spin_splitting_meV": 0, "conduction_spin_splitting_coefficient_α_eV_Å": 0}, "structure": {"cell": {"a": 7.386, "b": 10.106, "c": 4.947, "beta": 100.14}, "sites": [["Pb", "4g", 0, 0.3067, 0], ["As", "4i", 0.2237, 0, 0.4277], ["O", "2c", 0, 0, 0.5], ["O", "4i", 0.3654, 0, 0.7342], ["O", "8j", 0.2444, 0.1397, 0.2556]], "relaxed_in": "r²SCAN", "starting_structure": "a calculated one, made by putting other elements into a structure from the Materials Project or the Crystallography Open Database and relaxing it with the learned potential PET-OMat"}, "ground_state": {"method": "r²SCAN", "program": "dft", "energy_above_hull_meV_per_atom": 41, "magnetic_order": "none"}, "notes_on_the_results": {"notes": ["Without the coupling, neither edge is a threefold level that lies clear of the other bands, so no split-off energy is given."]}, "run_times": {"this_property": ["r²SCAN+SOC single point with band energies (11 atoms, 48 k-points, with a search for the band edges over many further k-points): 7 s on 16 vCPUs (Intel Xeon)."]}}